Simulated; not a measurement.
{"formula": "CsNa3Li12Ge4O16", "space_group": "I4/m", "property": "phonon spectrum", "method": {"name": "harmonic phonons by finite displacements in r²SCAN", "program": "The DFT code for the forces and phonopy 4.13 for the interpolation, with our own scripts for the force constants and sums", "known_error": "In our tests of r²SCAN on insulators without moments, the highest optical frequency at Γ, without any longitudinal shift, was typically 1.3% from the measured one (91 crystals) and the entropy at 298 K 1.2% (62), with nine in ten within about 6 and 4%, but one soft polar mode was 30% too low."}, "notes": ["The force constants are from frozen waves at 4 distinct wavevectors, on a superlattice that is at least 12 Å across.", "The LO–TO splitting is from Born charges and ε∞ found by perturbation theory with r²SCAN.", "The optical frequencies at Γ are without the shift of the longitudinal modes.", "The sums over the modes are given whether or not the crystal survives to each temperature, and leave out anharmonicity and thermal expansion.", "An instability between the calculated wavevectors could be missed, as could a weak one to a uniform strain.", "The Debye temperature is that of a Debye spectrum with the same mean frequency, and can lie far from the usual one, which rests on the sound waves.", "The dispersion's lines are in the reciprocal axes of the conventional cell, and run from Γ up to the wave that doubles the primitive cell. A point with * is interpolated, which is least sure for the lowest branches, and can make a real mode imaginary. At ζ = 0 the longitudinal modes have their shift for that direction. Only the lowest and the highest modes are listed, and … stands for the rest.", "Wavevectors q are in the reciprocal axes of the conventional cell. After ≡ comes the shortest equivalent one.", "The remaining notes are on the crystal's structure and ground state.", "The gap in r²SCAN is typically 20 to 30% too narrow, by our tests."], "values": {"has_imaginary_modes": false, "highest_frequency_cm-1": 831, "optical_frequencies_at_gamma_cm-1": [59, 77, 77, 92, 98, 98, 103, 103, 108, 121, 125, 132, 132, 134, 143, 149, 151, 151, 160, 168, 168, 170, 170, 175, 180, 193, 216, 225, 230, 230, 235, 235, 238, 238, 243, 258, 258, 259, 274, 274, 288, 298, 298, 311, 322, 325, 341, 341, 343, 343, 344, 344, 345, 357, 357, 367, 369, 370, 371, 391, 391, 402, 402, 421, 429, 432, 437, 437, 442, 474, 481, 481, 481, 489, 489, 498, 511, 528, 528, 531, 534, 536, 550, 550, 554, 554, 554, 562, 575, 717, 717, 718, 718, 725, 731, 731, 732, 739, 743, 762, 762, 767, 784, 784, 784], "highest_longitudinal_frequency_at_gamma_cm-1": 831, "frequencies_at_zone_boundary_cm-1": {"q = (0, 0, 1) ≡ (1, 0, 0)": [47, 68, 68, 85, 87, 87, 94, 94, 95, 109, 120, 128, 129, 129, 137, 137, 150, 150, 151, 151, 153, 165, 175, 175, 177, 183, 188, 194, 194, 199, 199, 221, 231, 231, 232, 238, 238, 243, 248, 248, 268, 268, 268, 294, 307, 307, 309, 315, 320, 320, 326, 326, 333, 333, 341, 353, 367, 368, 368, 372, 372, 379, 396, 398, 399, 407, 422, 422, 427, 452, 452, 464, 476, 477, 486, 486, 490, 496, 504, 504, 519, 533, 533, 542, 542, 543, 556, 558, 559, 564, 564, 598, 714, 718, 718, 719, 722, 728, 728, 735, 750, 756, 756, 771, 782, 784, 784, 824], "q = (1/2, 1/2, 0)": [49, 50, 64, 65, 70, 78, 79, 103, 106, 115, 117, 119, 121, 122, 131, 138, 140, 140, 149, 152, 158, 167, 170, 170, 171, 179, 186, 193, 198, 199, 201, 223, 233, 237, 238, 238, 242, 243, 248, 254, 259, 267, 282, 298, 303, 310, 313, 316, 324, 328, 333, 339, 341, 344, 347, 348, 352, 362, 365, 374, 377, 385, 392, 395, 398, 407, 415, 423, 438, 442, 446, 454, 474, 476, 478, 486, 494, 502, 506, 506, 514, 528, 538, 542, 546, 549, 550, 556, 557, 564, 567, 593, 717, 720, 722, 723, 724, 728, 731, 734, 740, 753, 755, 767, 776, 780, 791, 829], "q = (1/2, 0, 1/2)": [74, 74, 76, 79, 85, 92, 96, 102, 107, 114, 116, 122, 132, 134, 139, 144, 145, 150, 154, 158, 160, 160, 164, 172, 173, 176, 179, 180, 192, 197, 217, 220, 233, 233, 239, 241, 243, 248, 250, 260, 262, 270, 280, 280, 304, 307, 313, 316, 325, 332, 333, 336, 341, 345, 352, 353, 372, 376, 379, 380, 383, 390, 398, 398, 400, 408, 411, 415, 425, 426, 428, 439, 458, 466, 471, 472, 495, 500, 502, 507, 520, 530, 535, 544, 544, 551, 558, 561, 562, 568, 582, 583, 711, 712, 715, 717, 727, 732, 733, 735, 756, 762, 771, 775, 777, 777, 783, 817]}, "dispersion_cm-1": {"(ζ, 0, 0)": {"ζ = 0": [0, 0, 0, 59, 77, 79, 92, 98, 103, 103, 108, 115, 121, 125, 132, 133, 134, 143, "…", 767, 775, 784, 784, 831], "ζ = 1/2*": [44, 52, 59, 68, 71, 83, 98, 98, 101, 102, 106, 122, 124, 130, 131, "…", 769, 778, 782, 786, 828], "ζ = 1": [47, 68, 68, 85, 87, 87, 94, 94, 95, 109, 120, 128, 129, 129, 137, 137, 150, 150, 151, 151, 153, "…", 756, 756, 771, 782, 784, 784, 824]}, "(ζ, ζ, 0)": {"ζ = 0": [0, 0, 0, 59, 77, 79, 92, 98, 103, 103, 108, 115, 121, 125, 132, 133, 134, 143, "…", 767, 775, 784, 784, 831], "ζ = 1/4*": [30, 34, 58, 60, 70, 78, 91, 95, 102, 108, 110, 117, 122, 126, 132, "…", 768, 776, 781, 789, 830], "ζ = 1/2": [49, 50, 64, 65, 70, 78, 79, 103, 106, 115, 117, 119, 121, 122, 131, "…", 767, 776, 780, 791, 829]}, "(0, 0, ζ)": {"ζ = 0": [0, 0, 0, 68, 77, 77, 92, 98, 98, 103, 103, 108, 125, 132, 132, 134, 137, 143, 149, 151, 151, 160, "…", 762, 762, 767, 784, 784, 784, 814], "ζ = 1/2*": [72, 72, 80, 80, 92, 95, 95, 104, 107, 111, 111, 114, 121, 140, 141, 141, 141, 158, 158, 158, 160, "…", 771, 771, 775, 779, 780, 780, 814], "ζ = 1": [47, 68, 68, 85, 87, 87, 94, 94, 95, 109, 120, 128, 129, 129, 137, 137, 150, 150, 151, 151, 153, "…", 756, 756, 771, 782, 784, 784, 824]}}, "density_of_states": {"bin_width_cm-1": 50, "percent_of_modes": [0, 7, 9, 11, 8, 6, 9, 9, 7, 6, 7, 6, 0, 0, 8, 6, 1]}, "mean_frequency_cm-1": 373, "mean_frequency_by_element_cm-1": {"Cs": 89, "Na": 145, "Li": 416, "Ge": 297, "O": 421}, "debye_temperature_of_the_mean_frequency_K": 716, "widest_gap_cm-1": 112, "branch_groups": [{"branches": 92, "range_cm-1": [0, 598], "kinetic_energy_percent": {"Li": 39, "O": 38, "Ge": 11}}, {"branches": 15, "range_cm-1": [710, 791], "kinetic_energy_percent": {"O": 84, "Ge": 13}}, {"branches": 1, "range_cm-1": [813, 831], "kinetic_energy_percent": {"O": 78, "Ge": 17}}], "zero_point_energy_meV_per_atom": 69.5, "vibrational_free_energy_meV_per_atom": {"50 K": 69, "100 K": 68, "200 K": 59, "298 K": 43, "600 K": -41, "1000 K": -207}, "vibrational_entropy_J_per_K_mol_atoms": {"50 K": 1.2, "100 K": 4.6, "200 K": 12.2, "298 K": 18.8, "600 K": 33.6, "1000 K": 45.7}, "isochoric_heat_capacity_J_per_K_mol_atoms": {"50 K": 2.7, "100 K": 7.5, "200 K": 14.7, "298 K": 18.7, "600 K": 23.0, "1000 K": 24.2}, "isochoric_specific_heat_at_298_K_J_per_g_K": 0.808, "mean_on_site_force_constant_N_per_m": {"Cs": 77, "Na": 35, "Li": 78, "Ge": 613, "O": 218}, "rms_displacement_along_one_axis_at_298_K_Å": {"Cs": 0.1, "Na": 0.154, "Li": 0.113, "Ge": 0.074, "O": 0.1}, "rms_displacement_along_one_axis_at_0_K_Å": {"Cs": 0.04, "Na": 0.077, "Li": 0.082, "Ge": 0.037, "O": 0.061}, "rms_displacement_by_axis_at_298_K_Å": {"Cs": {"c": 0.098, "perpendicular to c": 0.1}, "Na": {"c": 0.149, "perpendicular to c": 0.156}, "Li": {"c": 0.106, "perpendicular to c": 0.117}, "Ge": {"c": 0.075, "perpendicular to c": 0.074}, "O": {"c": 0.094, "perpendicular to c": 0.103}}}, "structure": {"cell": {"a": 11.141, "c": 6.472}, "sites": [["Cs", "2a", 0, 0, 0], ["Na", "2b", 0, 0, 0.5], ["Na", "4d", 0, 0.5, 0.25], ["Li", "8h", 0.0787, 0.284, 0], ["Li", "16i", 0.1013, 0.7662, 0.2547], ["Ge", "8h", 0.2184, 0.5812, 0], ["O", "8h", 0.096, 0.6798, 0], ["O", "8h", 0.1617, 0.4321, 0], ["O", "16i", 0.0894, 0.1938, 0.2748]], "relaxed_in": "r²SCAN", "starting_structure": "a calculated one from the Materials Project"}, "ground_state": {"method": "r²SCAN", "program": "dft", "energy_above_hull_meV_per_atom": 1, "magnetic_order": "none"}, "notes_on_the_results": {"notes": ["The zone's boundary is listed only where a wave doubles the cell. The softest mode there has 61% of its kinetic energy on Cs and 31% on Na, and moves the atoms mostly along c. Na moves furthest."]}, "run_times": {"this_property": ["r²SCAN single point (36 atoms, 24 k-points): 18 s on 4 vCPUs (AMD EPYC).", "r²SCAN single point, 138 runs: from 8 s (36 atoms, 24 k-points) to 27 s (72 atoms, 12 k-points) on 16 vCPUs, summing to 34 min.", "r²SCAN DFPT permittivity and Born charges with their ground state (36 atoms, 24 k-points, further k-points of its own for the field's response): 18 s on 16 vCPUs (AMD EPYC).", "phonopy, phonon spectrum and thermal properties from given force constants (36 atoms): 50 s on 4 vCPUs (Intel Xeon).", "phonopy, phonon density of states from given force constants (36 atoms): 19 s on 4 vCPUs (Intel Xeon).", "phonopy, phonon dispersion from given force constants (36 atoms): 3 s on 4 vCPUs (Intel Xeon).", "Together these used 9.3 vCPU-hours."]}}